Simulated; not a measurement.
{"material": "amorphous SiO₂/largely crystalline HfO₂ with an oxide layer of 75% Ga and 25% Te", "family": "dipole layers between amorphous silica and largely crystalline hafnia", "design": {"dopant": "Te", "codopant": "Ga", "share": 75}, "added_cations_1e14_per_cm2": {"Ga": 5.44, "Te": 1.81}, "method": "Learned potentials made this structure. NEP89 quenched the two films, and PET-MAD relaxed them, and then, with every mass set to 25 u, melted the middle of the stack at 5000 K, held it at 3200 K for 4.5 ps, cooled it to 1400 K in 9 ps and then to 100 K, and relaxed it. r²SCAN at 500 eV (PAW, Γ point, dipole correction) then relaxed it for up to 12 steps, towards 0.12 eV/Å. Atoms tagged 0 stayed where the potentials put them, and those tagged 2 moved as one body. The undoped stacks' and crystalline oxides' values were calculated beforehand in the DFT code, with the same PAW files. A threshold shift is the vacuum step of a blank, which is the same stack with a layer of HfO₂, less this stack's.", "check_against_measurements": "This method missed its check: for six elements, differences between mean shifts were 0.32 V off, where 0.25 was allowed and predicting no change gives 0.44. That supports a large change's direction, and not its size. The other quantities are unchecked. No measured shift was compared for Ga. No measured shift was compared for Te.", "limits": "There is no silicon channel, gate metal or fixed charge, and the layer was put at the interface by hand. The potentials have no explicit long-range electrostatics. PET-MAD's energies favour large dipoles more than r²SCAN's do, so it probably exaggerates differences between layers. The slab's free faces can set its gap. The melt's height is fixed by an assumed volume for each oxide, which the added thickness mostly repeats.", "note": "This is one small glass. Its step scatters from glass to glass by 0.6 to 1.2 V, depending on the layer, so only the mean of many is a prediction. A state's shares are as the DFT code divides it among the atoms, and another division would give other shares.", "zero_of_the_shifts": "The blank only adds HfO₂ to HfO₂, which should shift nothing, yet its vacuum step lies 0.26 ± 0.05 V from that of the stack with no layer, for an unknown cause. So the zero of these shifts is unsure by about that much, and those from the blank were mostly more negative than the measured ones. This layer's mean shift is negative from the blank and positive from the stack with no layer, so the calculation doesn't show which way it moves a threshold.", "threshold_shift_of_all_cells_V": {"mean": -0.071, "standard_error": 0.067, "cells": 128, "mean_from_the_stack_with_no_layer": 0.193}, "r2SCAN": {"vacuum_step_hafnia_less_silica_eV": -0.357, "slab_gap_eV": 3.103, "highest_filled_state_shares": {"Si": 0.0, "O": 0.92, "Hf": 0.08, "Ga": 0.0, "Te": 0.0}, "lowest_empty_state_shares": {"Si": 0.01, "O": 0.45, "Hf": 0.02, "Ga": 0.08, "Te": 0.44}, "threshold_shift_V": -1.171, "largest_force_left_eV_per_angstrom": 0.088, "dopants": {"Ga": {"effective_coordination_number": 3.88, "oxygen_bond_angstrom": 1.844, "share_of_its_oxygens_on_Si": 0.33, "share_of_its_oxygens_on_Hf": 0.44}, "Te": {"effective_coordination_number": 2.98, "oxygen_bond_angstrom": 1.894, "share_of_its_oxygens_on_Si": 0.5, "share_of_its_oxygens_on_Hf": 0.0}}, "Si_O_Si_bridges": 42, "oxygens_on_one_Si": 12, "O_O_bonds": 0}, "structure_from_the_learned_potentials": {"cell_angstrom": [10.5, 10.5, 29.0], "elements": "Si O O O O O O O O O Si O Si O O Si Si Si O O O O Si O O O O O Si O O Si O O O Si Si O O O O O O O O Si O Si O O Si Si Si O Si Si Si Si O O Si O O Si O O O Si O O Si O O O Hf Hf Hf O O Hf Hf O O O O Hf O O O Hf O O Hf O O O Hf O O Hf Hf Hf O Hf O O O O Hf O Hf O O O Hf Hf O O O O Hf O Hf O Hf O O O O Hf O O O O O O O Hf O O O O Hf Hf O Ga O Te Ga Ga O Ga Ga O O O O O O O O O Te O Ga", "tags": "101111111000101100001001001001001111110001001000101111111000110011000111211211111111222211121212121221211221222221112122212122121222112111211222111111111111111111111", "positions_angstrom": [[7.339, 3.824, 12.455], [1.604, 3.578, 8.659], [9.019, 1.686, 9.602], [10.296, 5.077, 9.866], [7.171, 5.376, 11.922], [7.994, 9.842, 10.068], [6.964, 10.401, 12.667], [5.075, 4.397, 10.378], [5.421, 9.714, 10.671], [5.848, 6.997, 9.022], [1.526, 3.075, 7.126], [8.261, 9.441, 5.394], [9.551, 2.186, 11.041], [1.726, 1.472, 7.06], [9.427, 6.86, 12.017], [6.54, 4.428, 15.229], [8.939, 3.014, 6.041], [4.393, 4.19, 7.068], [9.164, 0.213, 7.518], [5.529, 4.785, 6.009], [4.5, 1.592, 10.131], [5.599, 0.946, 6.223], [9.341, 0.075, 5.9], [3.844, 6.72, 15.633], [7.541, 5.536, 7.579], [2.897, 3.779, 6.462], [3.556, 2.965, 12.047], [0.413, 10.182, 5.638], [8.28, 0.438, 8.838], [1.389, 7.036, 12.029], [4.138, 5.215, 8.3], [7.196, 8.347, 6.027], [0.562, 2.759, 10.889], [7.043, 8.009, 11.783], [0.394, 9.786, 10.458], [0.359, 10.358, 11.988], [1.547, 9.152, 9.471], [7.499, 3.761, 14.063], [1.435, 9.415, 7.878], [3.192, 10.084, 5.99], [8.231, 4.339, 5.337], [9.676, 0.954, 12.071], [5.116, 2.912, 7.764], [6.744, 0.899, 8.553], [8.312, 6.793, 9.844], [7.1, 5.345, 6.019], [7.702, 2.66, 7.064], [7.386, 6.855, 8.523], [2.897, 9.812, 10.093], [7.171, 6.848, 5.339], [1.019, 4.071, 10.058], [4.767, 5.842, 9.624], [4.847, 2.915, 11.032], [8.683, 3.329, 11.736], [4.338, 10.485, 9.78], [7.908, 6.711, 11.452], [6.892, 9.55, 11.269], [1.708, 10.411, 6.622], [7.702, 8.119, 7.556], [9.097, 1.572, 5.249], [3.928, 5.532, 14.567], [3.317, 5.887, 13.128], [4.488, 10.1, 8.219], [6.295, 1.896, 7.361], [1.264, 7.569, 9.465], [1.815, 0.569, 12.26], [5.653, 8.899, 6.044], [4.717, 10.113, 6.61], [10.487, 3.394, 6.552], [9.875, 4.513, 18.268], [2.718, 6.131, 11.687], [3.848, 6.701, 10.655], [4.844, 5.904, 23.751], [0.714, 6.002, 20.104], [3.368, 3.311, 16.886], [6.283, 9.407, 22.224], [1.23, 4.21, 19.288], [2.883, 1.476, 16.044], [5.628, 3.426, 16.189], [10.013, 7.67, 19.727], [4.558, 7.755, 19.68], [1.39, 3.287, 17.423], [6.289, 2.298, 20.026], [5.259, 5.941, 20.178], [2.403, 5.906, 23.7], [1.033, 2.406, 22.219], [10.095, 9.406, 23.751], [5.168, 0.657, 21.933], [3.802, 9.483, 16.55], [4.763, 0.797, 19.732], [8.298, 7.044, 18.808], [10.417, 7.656, 21.936], [7.321, 9.111, 18.412], [5.17, 7.655, 21.937], [0.32, 7.849, 17.926], [10.419, 4.157, 21.935], [2.103, 9.044, 18.057], [2.403, 2.406, 23.692], [3.019, 7.393, 18.516], [8.949, 4.154, 23.328], [6.286, 2.406, 22.229], [6.727, 2.313, 17.79], [10.095, 5.905, 23.75], [8.03, 5.305, 17.82], [4.644, 2.205, 18.071], [5.169, 4.154, 21.936], [2.444, 0.653, 21.737], [8.892, 9.492, 19.621], [1.034, 5.906, 22.225], [2.403, 9.409, 23.697], [3.697, 4.153, 23.325], [7.654, 2.408, 23.707], [7.697, 4.151, 21.744], [6.175, 2.803, 11.948], [4.849, 3.937, 19.784], [9.92, 2.67, 17.144], [7.696, 0.661, 21.744], [0.648, 2.446, 20.072], [7.696, 7.655, 21.743], [4.844, 9.405, 23.748], [3.697, 0.654, 23.322], [10.108, 7.067, 14.992], [6.283, 5.904, 22.226], [5.966, 8.665, 14.831], [3.698, 7.654, 23.326], [7.653, 9.409, 23.697], [6.204, 0.784, 15.448], [2.447, 4.157, 21.738], [0.865, 9.314, 20.041], [8.948, 7.655, 23.327], [10.097, 2.404, 23.748], [10.417, 0.655, 21.933], [5.45, 5.136, 14.244], [10.408, 1.689, 15.506], [4.844, 2.403, 23.751], [3.779, 2.368, 20.411], [5.727, 7.839, 17.926], [10.214, 0.601, 19.644], [7.654, 5.907, 23.699], [6.584, 4.26, 18.603], [3.219, 4.464, 18.637], [2.446, 7.655, 21.742], [1.034, 9.406, 22.223], [8.949, 0.655, 23.327], [1.179, 9.331, 16.04], [4.35, 0.38, 15.51], [0.022, 9.31, 13.134], [2.589, 1.95, 13.305], [0.101, 6.72, 10.513], [10.073, 8.352, 16.264], [0.883, 0.523, 18.032], [4.898, 8.009, 16.262], [1.193, 0.631, 16.148], [3.996, 0.785, 13.725], [3.52, 9.774, 19.332], [3.12, 4.256, 15.163], [8.142, 3.361, 16.659], [6.347, 0.335, 18.154], [2.149, 4.825, 10.932], [8.407, 9.107, 16.669], [7.223, 5.667, 16.064], [5.967, 9.293, 20.134], [7.297, 9.974, 14.577], [8.848, 1.581, 18.44], [0.124, 7.533, 13.367]]}, "structure_after_r2SCAN": {"cell_angstrom": [10.5, 10.5, 29.0], "elements": "Si O O O O O O O O O Si O Si O O Si Si Si O O O O Si O O O O O Si O O Si O O O Si Si O O O O O O O O Si O Si O O Si Si Si O Si Si Si Si O O Si O O Si O O O Si O O Si O O O Hf Hf Hf O O Hf Hf O O O O Hf O O O Hf O O Hf O O O Hf O O Hf Hf Hf O Hf O O O O Hf O Hf O O O Hf Hf O O O O Hf O Hf O Hf O O O O Hf O O O O O O O Hf O O O O Hf Hf O Ga O Te Ga Ga O Ga Ga O O O O O O O O O Te O Ga", "tags": "101111111000101100001001001001001111110001001000101111111000110011000111211211111111222211121212121221211221222221112122212122121222112111211222111111111111111111111", "positions_angstrom": [[7.56, 3.748, 12.374], [1.604, 3.578, 8.659], [9.066, 1.621, 9.634], [10.416, 5.012, 10.038], [7.383, 5.301, 11.873], [8.024, 9.777, 10.0], [7.2, 10.277, 12.631], [5.171, 4.365, 10.352], [5.484, 9.744, 10.694], [5.848, 6.997, 9.022], [1.526, 3.075, 7.126], [8.261, 9.441, 5.394], [9.713, 2.067, 11.044], [1.726, 1.472, 7.06], [9.521, 6.972, 11.976], [6.866, 4.366, 15.124], [8.939, 3.014, 6.041], [4.393, 4.19, 7.068], [9.164, 0.213, 7.518], [5.529, 4.785, 6.009], [4.535, 1.588, 10.121], [5.599, 0.946, 6.223], [9.341, 0.075, 5.9], [4.285, 6.625, 15.609], [7.541, 5.536, 7.579], [2.897, 3.779, 6.462], [3.839, 2.898, 12.187], [0.413, 10.182, 5.638], [8.28, 0.438, 8.838], [1.514, 6.873, 12.027], [4.138, 5.215, 8.3], [7.196, 8.347, 6.027], [0.726, 2.598, 10.833], [7.046, 7.911, 11.678], [0.504, 9.723, 10.508], [0.558, 10.301, 12.038], [1.615, 9.117, 9.463], [7.766, 3.629, 13.968], [1.435, 9.415, 7.878], [3.192, 10.084, 5.99], [8.231, 4.339, 5.337], [9.839, 0.863, 12.109], [5.116, 2.912, 7.764], [6.744, 0.899, 8.553], [8.377, 6.738, 9.787], [7.1, 5.345, 6.019], [7.702, 2.66, 7.064], [7.386, 6.855, 8.523], [2.968, 9.76, 10.088], [7.171, 6.848, 5.339], [1.132, 3.986, 10.122], [4.811, 5.806, 9.621], [4.997, 2.88, 11.026], [8.927, 3.274, 11.708], [4.388, 10.476, 9.788], [8.021, 6.68, 11.402], [6.966, 9.477, 11.232], [1.708, 10.411, 6.622], [7.702, 8.119, 7.556], [9.097, 1.572, 5.249], [4.253, 5.436, 14.546], [3.503, 5.806, 13.168], [4.488, 10.1, 8.219], [6.295, 1.896, 7.361], [1.355, 7.532, 9.442], [2.006, 0.548, 12.26], [5.653, 8.899, 6.044], [4.717, 10.113, 6.61], [10.487, 3.394, 6.552], [10.428, 4.39, 18.156], [2.858, 5.986, 11.741], [3.908, 6.631, 10.678], [5.635, 5.749, 23.646], [1.359, 5.864, 20.01], [3.95, 3.14, 16.848], [7.074, 9.252, 22.12], [1.774, 4.076, 19.163], [3.437, 1.319, 16.003], [6.061, 3.347, 16.126], [10.624, 7.52, 19.671], [5.18, 7.612, 19.635], [1.939, 3.135, 17.332], [6.994, 2.161, 19.908], [5.856, 5.793, 20.104], [3.193, 5.751, 23.595], [1.823, 2.251, 22.114], [10.886, 9.251, 23.646], [5.959, 0.502, 21.828], [4.365, 9.317, 16.499], [5.445, 0.613, 19.674], [8.924, 6.9, 18.672], [11.208, 7.501, 21.832], [7.952, 8.958, 18.317], [5.96, 7.5, 21.833], [0.929, 7.704, 17.869], [11.209, 4.002, 21.83], [2.734, 8.869, 17.996], [3.193, 2.252, 23.588], [3.645, 7.224, 18.472], [9.74, 4.0, 23.223], [7.077, 2.251, 22.125], [7.332, 2.18, 17.758], [10.886, 5.75, 23.646], [8.579, 5.184, 17.654], [5.256, 2.053, 18.044], [5.959, 4.0, 21.832], [3.235, 0.499, 21.633], [9.538, 9.344, 19.511], [1.824, 5.752, 22.12], [3.193, 9.255, 23.593], [4.487, 3.999, 23.22], [8.444, 2.254, 23.602], [8.487, 3.996, 21.639], [6.418, 2.741, 11.791], [5.457, 3.788, 19.724], [10.476, 2.556, 17.029], [8.487, 0.506, 21.639], [1.325, 2.287, 19.976], [8.486, 7.501, 21.638], [5.634, 9.25, 23.644], [4.487, 0.499, 23.218], [10.523, 6.904, 15.005], [7.074, 5.75, 22.122], [6.494, 8.518, 14.782], [4.488, 7.499, 23.222], [8.444, 9.254, 23.593], [6.631, 0.663, 15.303], [3.237, 4.003, 21.634], [1.522, 9.153, 19.962], [9.738, 7.5, 23.222], [10.888, 2.25, 23.643], [11.208, 0.5, 21.828], [5.767, 5.063, 14.136], [10.99, 1.511, 15.423], [5.635, 2.248, 23.647], [4.528, 2.19, 20.43], [6.333, 7.696, 17.85], [10.855, 0.453, 19.583], [8.444, 5.752, 23.595], [7.167, 4.166, 18.503], [3.786, 4.257, 18.594], [3.236, 7.5, 21.638], [1.824, 9.251, 22.118], [9.74, 0.5, 23.223], [1.76, 9.163, 15.951], [4.813, 0.182, 15.384], [0.295, 9.232, 13.186], [2.886, 1.796, 13.386], [0.241, 6.689, 10.531], [10.653, 8.229, 16.24], [1.52, 0.33, 17.982], [5.453, 7.828, 16.225], [1.75, 0.456, 16.125], [4.267, 0.56, 13.628], [4.178, 9.617, 19.251], [3.532, 4.132, 15.168], [8.689, 3.235, 16.566], [6.989, 0.194, 18.046], [2.324, 4.653, 10.992], [9.0, 9.023, 16.573], [7.631, 5.55, 15.944], [6.647, 9.147, 20.045], [7.742, 9.873, 14.478], [9.497, 1.453, 18.363], [0.313, 7.44, 13.358]]}, "run_times": ["melt and quench of 2 cells with the learned potential PET-MAD, 64 runs (165 atoms): 2,039 to 6,008 s each on 4 vCPUs (AMD EPYC, Intel Xeon).", "r²SCAN relaxation, 128 runs (165 atoms): 120 to 684 s each on 16 vCPUs (AMD EPYC, Intel Xeon).", "HSE06 single point, 4 runs (165 atoms): 611 to 783 s each on 16 vCPUs (AMD EPYC)."]}